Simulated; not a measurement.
{"formula": "TaAsO4", "space_group": "P-1", "property": "refractive index and optical absorption", "method": {"name": "r²SCAN by independent particles, moved to HSE06's gap, without excitons, local fields, phonons or spin–orbit coupling", "program": "dft", "known_error": "In our tests on 54 crystals with direct gaps over 1.2 eV, it missed the refractive index measured below the gap by 3% on average, while Abbe numbers were about a quarter too high, and absorption near the edge was often only half the measured."}, "notes": ["The onsets share the error of HSE06's gap. In our tests on 25 oxides of early transition metals to which it gave 2 to 4 eV, HSE06 missed the measured gap, mostly an edge of absorption, by 0.4 eV on average, and was usually too wide.", "The remaining notes are on the crystal's structure and ground state.", "In a wide-gap oxide of Ti, V, Nb, Ta, Mo or W, the gap in r²SCAN is typically 0 to 15% below the measured edge of absorption, by our tests."], "caution": "Some of these results are doubtful; see the notes after them.", "values": {"refractive_index_at_long_wavelengths": 2.1, "electronic_permittivity": 4.41, "refractive_index_at_589_nm": 2.16, "refractive_index_at_589_nm_by_polarisation": {"nearly perpendicular to the ab plane": 2.1, "at 46° from a": 2.16, "at 42° from b": 2.23}, "birefringence_at_long_wavelengths": 0.112, "birefringence_at_589_nm": 0.131, "abbe_number": 24, "onset_of_direct_absorption_at_1_per_μm_eV": 4.16, "onset_above_band_gap_eV": 0.22, "onset_of_direct_absorption_at_10_per_μm_eV": 4.47, "direct_absorption_at_589_nm_per_μm": 0, "efficiency_of_an_ideal_solar_cell_0.5_μm_thick_by_direct_absorption_percent": 0.0}, "structure": {"cell": {"a": 5.475, "b": 7.587, "c": 8.067, "alpha": 102.44, "beta": 91.42, "gamma": 93.42}, "sites": [["Ta", "2i", 0.2328, 0.3364, 0.2002], ["Ta", "2i", 0.2464, 0.3317, 0.6786], ["As", "2i", 0.1294, 0.8633, 0.1376], ["As", "2i", 0.2981, 0.875, 0.6684], ["O", "2i", 0.0189, 0.916, 0.8129], ["O", "2i", 0.0654, 0.8124, 0.3346], ["O", "2i", 0.0695, 0.5477, 0.7512], ["O", "2i", 0.1518, 0.2775, 0.954], ["O", "2i", 0.2684, 0.3392, 0.4534], ["O", "2i", 0.3973, 0.1006, 0.6749], ["O", "2i", 0.4462, 0.5391, 0.2115], ["O", "2i", 0.4864, 0.1609, 0.1769]], "relaxed_in": "r²SCAN", "starting_structure": "a guess, made by putting other elements into another crystal's structure, and relaxing or resizing it with learned potentials"}, "ground_state": {"method": "r²SCAN", "program": "dft", "energy_above_hull_meV_per_atom": 24, "magnetic_order": "none"}, "notes_on_the_results": {"notes": ["Every transition is moved up by 0.83 eV, which makes the least direct gap 4.05 eV, as in HSE06. The band gap in HSE06 is 3.94 eV, and without phonons nothing is absorbed between the two.", "The transition across r²SCAN's least direct gap, at Γ, is forbidden or nearly so: its Kane energy 2|p|²/m is under 0.01 eV. The first transition at that point whose mean Kane energy is 1 eV or more lies 0.43 eV higher.", "Some polarisation reaches 1 per μm at 4.14 eV, and at 4.31 eV all of them do, a spread of 0.17 eV. The first polarisation lies at 24° from b and the last at 13° from c, 77° apart.", "Up to 11 eV, the mean ε₂, smoothed by 0.1 eV, has a peak of 6.4 at 6.8 eV.", "Spin–orbit coupling, which is left out, narrows the least direct gap by 0.06 eV, and may move the onsets by as much."]}, "run_times": {"this_property": ["HSE06 single point with band energies (24 atoms, 18 k-points, bands at 7 k-points): 32 s on 16 vCPUs (AMD EPYC).", "r²SCAN single point with independent-particle optics (24 atoms, 54 k-points, 195 bands, k·p interpolation between the k-points): 33 s on 16 vCPUs (AMD EPYC).", "r²SCAN single point with independent-particle optics (24 atoms, 54 k-points, 1 k-point for the optics, 58 empty bands): 14 s on 16 vCPUs (AMD EPYC).", "Together these used 21 vCPU-minutes."]}}